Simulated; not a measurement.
{"formula": "Li5ReO6", "space_group": "C2/m", "property": "a calculation that gave no result", "of": {"calculation": "the study of a defect in DD-RSH-CAM", "settings": {"put": "H", "on": "interstitial"}}, "method": {"name": "the study of a defect in DD-RSH-CAM, for the crystal as relaxed in r²SCAN", "program": "VASP 6.6.1"}, "notes": ["The remaining notes are on the crystal's structure and ground state.", "The gap in r²SCAN is typically 20 to 30% too narrow, by our tests."], "structure": {"cell": {"a": 5.029, "b": 8.676, "c": 4.997, "beta": 110.03}, "sites": [["Li", "2a", 0, 0, 0], ["Li", "4g", 0, 0.3233, 0], ["Li", "4h", 0, 0.1663, 0.5], ["Re", "2d", 0, 0.5, 0.5], ["O", "4i", 0.2717, 0, 0.7266], ["O", "8j", 0.2304, 0.3468, 0.734]], "relaxed_in": "r²SCAN", "starting_structure": "a measured one from the Crystallography Open Database"}, "ground_state": {"method": "r²SCAN", "program": "our DFT code", "energy_above_hull_meV_per_atom": 0, "magnetic_order": "none"}, "notes_on_the_results": {"notes": ["Not enough of the hybrid's runs finished soundly to give an energy."]}, "run_times": {"this_calculation": ["Our DFT code, r²SCAN DFPT permittivity and Born charges with their ground state (12 atoms, 135 k-points, further k-points of its own for the field's response): 10 s on 16 vCPUs (AMD EPYC).", "Our DFT code, RPA@r²SCAN dielectric matrix at one q-point with its ground state (12 atoms, 5 k-points, 919 empty bands, 150 eV screening cutoff): 9 s on 16 vCPUs (Intel Xeon).", "Our DFT code, DD-RSH-CAM single point (12 atoms, 100 k-points): 45 s on 16 vCPUs (Intel Xeon).", "Our DFT code, DD-RSH-CAM's screened stand-in single point with band energies (12 atoms, 100 k-points, bands at 6 k-points): 88 s on 16 vCPUs (Intel Xeon).", "Our DFT code, r²SCAN single point (12 atoms, 100 k-points): 5 s on 4 vCPUs (AMD EPYC).", "Our DFT code, HSE06 single point with band energies (12 atoms, 100 k-points, bands at 6 k-points): 57 s on 16 vCPUs (Intel Xeon).", "Our DFT code, r²SCAN single point with band energies (12 atoms, 6×6×6 k-mesh, bands at 4 k-points): 5 s on 4 vCPUs (AMD EPYC).", "Our DFT code, r²SCAN DFPT Γ-point phonons, permittivity and Born charges with their ground state (12 atoms, 135 k-points, further k-points of its own for the field's response): 17 s on 16 vCPUs (AMD EPYC).", "pydefect, finite-size charge corrections, 20 runs: 2 to 3 s each on 4 vCPUs, summing to 46 s."]}}